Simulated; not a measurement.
{"formula": "MgMn4O8", "space_group": "P-1", "property": "effective masses", "method": {"name": "r²SCAN+U without spin–orbit coupling or phonons, as the bare bands' conductivity masses, averaged over each edge's carriers at 300 K", "program": "The DFT code and BoltzTraP2 26.3.1", "known_error": "We have no test on magnets, whose masses depend strongly on the functional and the U."}, "notes": ["A carrier's mass is the harmonic mean over directions.", "The distance to the next band is the least at one k-point, among the states within 0.1 eV of the edge.", "The moments are held in their order, which a real crystal may have lost at 300 K. Another order, even of nearly the same energy, can halve or double a heavy mass.", "Values are capped at 50 mₑ. A heavier mass is only rough, and the interpolation's noise can make it far too light.", "These masses can depend strongly on the U, and with the same U two codes differed by a quarter in one of our tests. Real carriers in such a crystal may hop as small polarons, which are left out.", "Coordinates of k are in the reciprocal axes of the conventional cell.", "The remaining notes are on the crystal's structure and ground state.", "In our tests on oxides, the gap in r²SCAN with a U missed measured ones by 0.5 eV on average, and was about as often too wide as too narrow.", "r²SCAN+U can choose the wrong magnetic order, or give one to a crystal that really has none."], "caution": "Some of these results are doubtful; see the notes after them.", "values": {"electron_mass_mₑ": 1.8, "electron_masses_by_direction_mₑ": {"at 2° from [011]": 0.96, "at 3° from [01−1]": 1.7, "normal to the bc plane": 34}, "electron_density_of_states_mass_mₑ": 4.8, "effective_density_of_conduction_states_at_300_K_per_cm3": 2.6e+20, "conduction_bottom_at": "near k = (0.25, 0.48, 0.47)", "distance_to_the_next_conduction_band_of_its_spin_eV": 0.23, "hole_mass_mₑ": 3.0, "hole_masses_by_direction_mₑ": {"at 17° from [01−1]": 1.2, "at 16° from c": 5.3, "at 5° from the normal to the bc plane": "over 50"}, "hole_density_of_states_mass_mₑ": 5.5, "effective_density_of_valence_states_at_300_K_per_cm3": 3.3e+20, "valence_top_at": "zone-boundary point k = (0.5, 0.5, 0.5)", "distance_to_the_next_valence_band_of_its_spin_eV": 1.29}, "structure": {"cell": {"a": 5.192, "b": 5.695, "c": 5.841, "alpha": 62.68, "beta": 89.77, "gamma": 72.24}, "sites": [["Mg", "1a", 0, 0, 0], ["Mn", "2i", 0.4594, 0.5152, 0.7424], ["Mn", "2i", 0.4973, 0.0014, 0.7452], ["O", "2i", 0.2804, 0.7692, 0.862], ["O", "2i", 0.2852, 0.2192, 0.9035], ["O", "2i", 0.2946, 0.7578, 0.3354], ["O", "2i", 0.3175, 0.2318, 0.3935]], "relaxed_in": "r²SCAN+U (U = 1.7 eV on Mn)", "starting_structure": "a calculated one from the Materials Project"}, "ground_state": {"method": "r²SCAN+U", "program": "dft", "energy_above_hull_meV_per_atom": 53, "magnetic_order": "antiferromagnetic"}, "notes_on_the_results": {"notes": ["Holes, whose edge lies at the zone-boundary point k = (0.5, 0.5, 0.5): 1.25 mₑ at 17° from [01−1], 5.32 at 16° from c and 59 at 5° from the normal to the bc plane, with a harmonic mean of 2.98. Their density-of-states mass, with all bands and valleys, is 5.52 mₑ. At the edge's own wavevector, the next band of its spin lies 1.53 eV lower. Among the states within 0.1 eV of the edge, that vertical distance falls to about 1.29 eV.", "HSE06 puts the conduction bottom at zone-boundary point k = (0, 0.5, 0), so the electrons' masses may differ from these.", "The gap of these bands, 1.29 eV, is well under HSE06's, 2.52, but HSE06 can overstate the gaps of such compounds, so either may be the nearer."]}, "run_times": {"this_property": ["r²SCAN+U single point with band energies, 6 runs (13 atoms, 294 k-points, spin-polarised): from 20 s (bands at 1 k-point) to 44 s (bands at 320 k-points) on 16 vCPUs (AMD EPYC), summing to 3.4 min.", "BoltzTraP2, band interpolation and Boltzmann transport (13 atoms, 6 bands, 675 irreducible k-points): 15 s on 4 vCPUs (AMD EPYC).", "Together these used 56 vCPU-minutes."]}}